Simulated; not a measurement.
{"formula": "SrAuSn", "space_group": "C2/m", "property": "Bader charges", "method": {"name": "r²SCAN, with Bader's analysis of the density", "program": "our DFT code", "known_error": "In our tests on over 100 crystals, our DFT code's and VASP's mean charges of an element differed by 0.01 e in the median, and by about 0.3 e at most, in perchlorates, where our DFT code's match a calculation with all the electrons."}, "notes": ["A Bader charge is not an oxidation state: in a salt it's usually smaller, and in an alloy it also counts how the atoms share the space.", "Our own script averages the atoms' charges, and gives any maximum of the density on a bond between two like atoms of a non-metal or metalloid to those atoms.", "Electrons between the atoms, as in an electride, count as an atom's unless the density has a maximum there.", "The values leave out spin–orbit coupling."], "structure": {"cell": {"a": 11.39, "b": 4.749, "c": 7.882, "beta": 131.54}, "sites": [["Sr", "4i", 0.0523, 0, 0.3158], ["Au", "4i", 0.3347, 0, 0.2876], ["Sn", "4i", 0.3353, 0, 0.9053]], "relaxed_in": "r²SCAN", "starting_structure": "a calculated one from the Alexandria database"}, "values": {"mean_charges_e": {"Sr": 1.39, "Au": -1.13, "Sn": -0.26}, "mean_basin_volumes_Å3": {"Sr": 19.6, "Au": 30.6, "Sn": 29.6}}, "ground_state": {"method": "r²SCAN", "program": "our DFT code", "energy_above_hull_meV_per_atom": 66, "magnetic_order": "none"}, "notes_on_the_results": {"notes": ["The remaining notes are on the crystal's structure and ground state.", "The crystal lies 66 meV per atom above another structure of this formula, a measured one (COD 1510302) in space group Pnma."]}, "run_times": {"this_property": ["Our DFT code, r²SCAN single point with Bader charges (6 atoms, 576 k-points): 45 s on 4 vCPUs (Intel Xeon)."]}}